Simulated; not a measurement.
{"film": "amorphous In–Ga–Zn oxide (In:Ga:Zn = 1:4:1)", "defect": "one H in an oxygen vacancy", "method": "Plane-wave PAW DFT in VASP 6.6.1, with the potentials In_d, Ga_d_GW, Zn, O and H, at 450 eV, in a periodic amorphous cell of about 72 metal atoms, made self-consistent at the one k-point (¼, ¼, ¼). Each run begins with a rough one in PBEsol, which in a charged cell gives a BRMIX warning, as it starts from neutral atoms. Every run is a single point at a structure that r²SCAN relaxed in our DFT code, in a cell that a learned potential had quenched. A defect's structure is a minimum from a search about one site. It needn't be the lowest there, nor its charge the stable one. The cell has one defect for about 100 O, and a uniform background cancels any charge. Its O are matched to the perfect film's by the least movement, which also names any vacant site, and a distance from the defect is from the nearest of that site and its H. r²SCAN and LAK are meta-GGAs, and HSE06 is a screened hybrid. A hyperfine coupling, as ESR or ENDOR sees it, is between the cell's one unpaired electron and a nucleus, with the atoms at rest, scalar relativity and no spin–orbit coupling. It has an isotropic (Fermi contact) part and a dipolar one, and its principal values include both. The core's polarisation is included for O, and left out for the metals. The nuclear g-factors are 5.586 for ¹H, −0.758 for ¹⁷O, 1.231 for ¹¹⁵In, 1.344 for ⁶⁹Ga and 0.350 for ⁶⁷Zn, from PySCF's table. An atom's spin is that within its own sphere, so the atoms' spins add up to less than one, and H's small sphere holds only about 37% of a neutral H atom's. The spread is the share of the atoms over which the spin lies, by the participation ratio of their spins' sizes. The pattern's standard deviation is that in field of all the ESR lines together, resolved splittings included, from the couplings of all the cell's In, Ga and H, taken as those isotopes, over all directions, at a g of 2 and in a much greater field. It isn't one line's width, and where one nucleus gives most of it, ESR may see separate lines. In, Ga and Zn count as bonded to O within 2.65, 2.35 and 2.5 Å, and to H within 2.45, 2.2 and 2.25, and H to O within 1.3.", "film's_making": "The film is modelled by 8 cubic, periodic and stoichiometric cells of 174 atoms, with no surface and no hydrogen of their own. A learned potential cooled each from a melt, at 10 K/ps from 1,900 to 700 K, at no pressure. r²SCAN relaxed the cells to zero pressure, though a cube keeps a shear stress of about 1 GPa, and aged them: it put a vacancy (neutral, and +2) or a proton at each O, or a hydride beside each metal atom, relaxed, undid that and relaxed again, and kept any form that was over 0.04 eV lower with no O–O or metal–metal bond. A wider search can still find lower ones. A sputtered or ALD film isn't made so, and its structure may differ.", "known_errors": "Such a form is almost never the stable one, and many sites have none. Of about 2,100, 99% lay over the mean of the two neighbouring charges in HSE06, and a neutral H atom by 1.7 to 3.2 eV. In eight small radicals in r²SCAN, each element's largest principal values were on average within 3% of those of PySCF with all electrons. In another, whose spin lies in a p orbital of O, r²SCAN's isotropic part there was 50% too large, and HSE06's 4%. At a Zn with spin in its d shell, the core's term that is left out can exceed the isotropic coupling. In six defects' cells in r²SCAN, four k-points moved the largest isotropic coupling by at most 3%, though in three the gap closed, so a larger cell, which wasn't tried, might not hold the electron so. LAK's and HSE06's values are at r²SCAN's structure, and would differ at their own. No second code has repeated a film.", "lab_check": "Against the largest principal values at ten nuclei, of interstitial Zn in ZnSe, H in CaF₂, muonium in MgO and the radicals ZnH, GaO and InO, HSE06's median miss was 5%, with eight within 30%, which passes our bars of 15% and three quarters. r²SCAN's was 5%, and LAK's 6%. But the only Ga and In among them, in GaO and InO, were 46 and 68% too small in HSE06, 30 and 44% in r²SCAN, and 10 and 12% in LAK. We found no measured coupling of a vacancy, or in a film.", "series": "Hyperfine couplings: single H atoms in oxygen vacancies in amorphous In–Ga–Zn oxide (In:Ga:Zn = 1:4:1)", "cell": {"name": "cell 5, site 133", "atoms_with_no_defect": "In12 Ga48 Zn12 O102", "side_Å": 12.86, "film's_density_g/cm³": 5.53}, "charge": "0", "hydrogen_is": "H on metal", "metals_about_the_vacant_site_in_the_perfect_film": "Ga3Zn", "atoms_within_4_Å_of_the_defect_or_described_below,_by_their_numbers_in_this_cell,_xyz_in_Å": "the vacant site: -0.18 -0.02 -0.09; H 173: 0.00 0.00 0.00; Ga 59: 1.17 0.51 -0.99; Ga 55: -0.42 -0.26 1.82; O 159: -2.20 -0.52 1.15; Ga 29: -2.48 0.83 -0.11; O 122: -1.92 0.54 -1.85; O 84: 1.44 -0.88 2.05; Zn 60: -1.10 -1.04 -2.40; O 163: 0.03 1.48 2.29; O 124: -1.46 2.39 0.18; O 171: 0.91 -0.38 -2.61; O 169: 2.61 -0.66 -0.69; O 81: 1.54 2.28 -0.93; O 92: -0.05 -3.10 0.95; Ga 51: 2.95 -1.31 1.01; In 9: 2.09 1.18 2.53; Ga 46: -0.59 3.16 1.67; O 111: -0.84 -1.09 3.41; O 165: -0.72 -2.97 -2.29; Zn 70: 0.55 -3.73 -0.81; Ga 20: 2.25 -1.75 -2.60; Zn 66: 0.23 -2.74 2.90; O 91: -0.13 2.23 -3.40; In 2: 4.57 0.51 -1.53; In 5: 0.79 3.75 -2.23; Zn 64: 2.93 3.02 0.22; O 97: 2.40 2.76 3.95; O 156: 3.97 1.43 0.28", "about_this_form": ["A wider search in r²SCAN has since found a lower form at this site and charge.", "In r²SCAN this form's highest filled level lies over the conduction edge or within 0.3 eV of it, so in a larger cell the band may take its electrons."], "electrons": "one more than O²⁻, OH⁻, H⁻ and H₂ need", "spin's_spread": {"r²SCAN": 0.034, "LAK": 0.032, "HSE06": 0.028}, "atom_with_the_most_spin_in_its_sphere": {"r²SCAN": "In 9", "LAK": "In 9", "HSE06": "In 9"}, "nuclei,_which_are_any_H_and_the_atoms_with_the_most_spin_or_contact_density": [{"nucleus": "¹H of atom 173", "neighbours_(and_how_many_O_each_metal_has)": "Ga at 1.62 Å (3 O), Ga at 1.88 Å (4 O); nearest O at 2.54 and 2.65 Å", "spin_in_s,_p_and_d": {"r²SCAN": "0.003 0.000 0.000", "LAK": "0.002 0.000 0.000", "HSE06": "0.002 0.000 0.000"}, "isotropic_coupling_MHz": {"r²SCAN": 10.3, "LAK": 8.5, "HSE06": 8.5}, "principal_values_MHz": {"r²SCAN": [9.3, 9.4, 12.2], "LAK": [7.4, 7.5, 10.5], "HSE06": [7.3, 7.4, 10.6]}}, {"nucleus": "¹¹⁵In of atom 9", "neighbours": "O at 2.10, 2.15, 2.21 and 2.58 Å; nearest metal Ga at 2.98 Å", "from_the_defect_Å": 3.49, "in_the_perfect_film": "O at 2.08, 2.09, 2.14, 2.24 and 2.29 Å; nearest metal Ga at 3.12 Å", "moved_from_there_Å": 2.74, "spin_in_s,_p_and_d": {"r²SCAN": "0.189 0.059 0.005", "LAK": "0.204 0.067 0.002", "HSE06": "0.229 0.059 0.008"}, "isotropic_coupling_MHz": {"r²SCAN": 6254, "LAK": 6588, "HSE06": 6739}, "principal_values_MHz": {"r²SCAN": [6188, 6195, 6378], "LAK": [6509, 6517, 6738], "HSE06": [6666, 6675, 6876]}}, {"nucleus": "¹⁷O of atom 97", "neighbours_(and_how_many_O_each_metal_has)": "Ga at 1.84 Å (4 O), Ga at 1.92 Å (5 O), In at 2.15 Å (4 O)", "from_the_defect_Å": 5.39, "in_the_perfect_film": "Ga at 1.83 Å (4 O), Ga at 1.93 Å (5 O), In at 2.24 Å (5 O)", "moved_from_there_Å": 0.25, "spin_in_s,_p_and_d": {"r²SCAN": "0.010 0.079 0.000", "LAK": "0.009 0.082 0.000", "HSE06": "0.011 0.083 0.000"}, "isotropic_coupling_MHz": {"r²SCAN": -89, "LAK": -90, "HSE06": -92}, "principal_values_MHz": {"r²SCAN": [-74, -74, -121], "LAK": [-75, -75, -120], "HSE06": [-75, -75, -126]}}, {"nucleus": "¹⁷O of atom 156", "neighbours_(and_how_many_O_each_metal_has)": "Ga at 1.82 Å (5 O), Zn at 1.90 Å (4 O), In at 2.12 Å (6 O)", "from_the_defect_Å": 4.23, "in_the_perfect_film": "Ga at 1.82 Å (5 O), Zn at 1.87 Å (4 O), In at 2.12 Å (6 O)", "moved_from_there_Å": 0.13, "spin_in_s,_p_and_d": {"r²SCAN": "0.009 0.047 0.000", "LAK": "0.009 0.051 0.000", "HSE06": "0.009 0.046 0.000"}, "isotropic_coupling_MHz": {"r²SCAN": -82, "LAK": -86, "HSE06": -84}, "principal_values_MHz": {"r²SCAN": [-73, -73, -101], "LAK": [-76, -76, -105], "HSE06": [-74, -74, -104]}}, {"nucleus": "⁶⁷Zn of atom 64", "neighbours": "O at 1.90, 1.95, 1.97 and 2.16 Å; nearest metal Ga at 2.71 Å", "from_the_defect_Å": 4.21, "in_the_perfect_film": "O at 1.87, 1.94, 1.94 and 2.09 Å; nearest metal Ga at 2.73 Å", "moved_from_there_Å": 0.23, "spin_in_s,_p_and_d": {"r²SCAN": "0.003 0.006 0.012", "LAK": "0.002 0.005 0.012", "HSE06": "0.003 0.007 0.010"}, "isotropic_coupling_MHz": {"r²SCAN": 14.1, "LAK": 6.7, "HSE06": 13.6}, "principal_values_MHz": {"r²SCAN": [10.5, 12.3, 19.5], "LAK": [2.8, 4.7, 12.7], "HSE06": [10.2, 11.8, 18.9]}}, {"nucleus": "¹¹⁵In of atom 2", "neighbours": "O at 2.12, 2.13, 2.18, 2.19, 2.25 and 2.43 Å; nearest metal Ga at 3.33 Å", "from_the_defect_Å": 4.85, "in_the_perfect_film": "O at 2.11, 2.12, 2.17, 2.18, 2.27 and 2.55 Å; nearest metal Ga at 3.30 Å", "moved_from_there_Å": 0.17, "spin_in_s,_p_and_d": {"r²SCAN": "0.008 0.003 0.001", "LAK": "0.008 0.003 0.001", "HSE06": "0.008 0.003 0.001"}, "isotropic_coupling_MHz": {"r²SCAN": 257, "LAK": 217, "HSE06": 212}, "principal_values_MHz": {"r²SCAN": [253, 253, 265], "LAK": [213, 213, 226], "HSE06": [208, 208, 221]}}, {"nucleus": "¹¹⁵In of atom 5", "neighbours": "O at 2.10, 2.10, 2.12, 2.12 and 2.13 Å; nearest metal Ga at 3.23 Å", "from_the_defect_Å": 4.43, "in_the_perfect_film": "O at 2.09, 2.10, 2.13, 2.15 and 2.17 Å; nearest metal Ga at 3.30 Å", "moved_from_there_Å": 0.03, "spin_in_s,_p_and_d": {"r²SCAN": "0.003 0.000 0.000", "LAK": "0.002 0.000 0.000", "HSE06": "0.002 0.000 0.000"}, "isotropic_coupling_MHz": {"r²SCAN": 78.7, "LAK": 58.4, "HSE06": 54.0}, "principal_values_MHz": {"r²SCAN": [78.1, 78.3, 79.7], "LAK": [57.8, 57.9, 59.6], "HSE06": [53.3, 53.4, 55.1]}}], "ESR_pattern's_standard_deviation_mT": {"whole": {"r²SCAN": 642.4, "LAK": 676.5, "HSE06": 691.9}, "without_the_nucleus_that_adds_most": {"r²SCAN": 28.5, "LAK": 23.6, "HSE06": 22.8}}, "run_times": ["r²SCAN single point with spin, and hyperfine couplings, in VASP (174 atoms): 1,637 s on 16 vCPUs (Intel Xeon).", "LAK single point with spin, and hyperfine couplings, in VASP (174 atoms): 1,878 s on 16 vCPUs (Intel Xeon).", "HSE06 single point with spin, and hyperfine couplings, in VASP (174 atoms): 4,696 s on 32 vCPUs (Intel Xeon)."]}